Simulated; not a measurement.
{"formula": "CeAgCl6", "space_group": "C2/m", "property": "orbital make-up of the electronic states", "method": {"name": "r²SCAN+rVV10, with Löwdin's projections of the states", "program": "our DFT code", "known_error": "In our tests on 61 crystals, our DFT code and VASP agreed within 0.05 eV on a centre and 1 point on a share nine times in ten, but another choice of orbitals often changes a share by 10 to 60% of itself, and typically moves a centre by 0.1 eV, or by 0.3 for an early metal's d and 0.7 for a metal's p."}, "notes": ["Our DFT code projects the states on free atoms' orbitals, made orthogonal by Löwdin's method, and our own script averages over energy, so counts and shares are approximate.", "A shell's centre is the mean energy of the middle 80% of its filled states, over all its element's atoms, and its marks are the means around their 10% and 90% points. Its count includes its share of the bonds, so a formally empty shell has one too.", "Energies are from the valence-band top, and states are counted down to −12 eV, or −17 for Ce 5d and Cl 3p. A shell may have gaps between its marks, so its centre is a mean and needn't be a level. Weight in a distant band can pull a mark far out, and the centre too.", "The shares of the highest filled and the lowest empty state are means over any states that are degenerate with them. Those within 0.3 eV can differ, since a flatter band nearby can outweigh that state.", "The rest of the states lies in shells that aren't named, such as most elements' outer s, or in no orbital, as between the atoms. Most metals' empty p shells aren't projected on, so their neighbours' counts and shares take in part of that weight.", "The d shell of Ce is wide enough to take in part of the neighbours' states, so its weight in the filled states can be too high.", "These states are calculated without spin–orbit coupling, which would split Ce 4f.", "The remaining notes are on the crystal's structure and ground state.", "Without a U, the gap in r²SCAN+rVV10 of a compound with moments on an open d shell can be several times too narrow.", "r²SCAN+rVV10 can choose the wrong magnetic order, or give one to a crystal that really has none."], "structure": {"cell": {"a": 6.373, "b": 10.706, "c": 6.779, "beta": 100.76}, "sites": [["Ag", "2a", 0, 0, 0], ["Ce", "2c", 0, 0, 0.5], ["Cl", "4i", 0.3534, 0, 0.7481], ["Cl", "8j", 0.1379, 0.1624, 0.2497]], "relaxed_in": "r²SCAN+rVV10", "starting_structure": "a calculated one from the Alexandria database"}, "values": {"filled_shells": {"Ag 4d": {"electrons_per_atom": 9.5, "centre_eV": -3.4, "lower_mark_eV": -4.6, "upper_mark_eV": -1.3}, "Ce 5d": {"electrons_per_atom": 2.0, "centre_eV": null, "lower_mark_eV": null, "upper_mark_eV": -1.5}, "Ce 4f": {"electrons_per_atom": 1.0, "centre_eV": -1.28, "lower_mark_eV": -2.2, "upper_mark_eV": -0.7}, "Cl 3p": {"electrons_per_atom": 5.3, "centre_eV": -1.9, "lower_mark_eV": -3.6, "upper_mark_eV": -0.8}}, "shares_within_0.3_eV_of_the_valence_band_top_percent": {"Cl 3p": 69, "Ag 4d": 26, "Ce 4f": 4, "the rest": 1}, "shares_within_0.3_eV_of_the_conduction_band_bottom_percent": {"Cl 3p": 58, "Ag 4d": 31, "Ce 4f": 10, "Ce 5d": 1, "the rest": 1}, "shares_of_the_highest_filled_state_percent": {"Cl 3p": 73, "Ag 4d": 23, "Ce 4f": 3, "the rest": 1}, "shares_of_the_lowest_empty_state_percent": {"Cl 3p": 55, "Ag 4d": 32, "Ce 4f": 11, "Ce 5d": 1, "the rest": 1}}, "ground_state": {"method": "r²SCAN+rVV10", "program": "our DFT code", "energy_above_hull_meV_per_atom": 85, "magnetic_order": "antiferromagnetic"}, "notes_on_the_results": {"notes": ["Part of Ce 5d lies far down, among the s bands, which pull its lower mark down to −14.3 eV, and can pull its centre too, which comes out at −4.41 eV, so neither is given as a value."]}, "run_times": {"this_property": ["Our DFT code, r²SCAN+rVV10 single point with density of states (16 atoms, 108 k-points, 500-point k-mesh for the density of states, spin-polarised): 1.8 min on 16 vCPUs (Intel Xeon)."]}}